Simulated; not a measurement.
{"formula": "C16H14CdN2O6", "space_group": "C2/c", "property": "refractive index and optical absorption", "method": {"name": "r²SCAN+rVV10 by independent particles, moved to HSE06's gap, without excitons, local fields, phonons or spin–orbit coupling", "program": "dft", "known_error": "In our tests on 54 crystals with direct gaps over 1.2 eV, it missed the refractive index measured below the gap by 3% on average, while Abbe numbers were about a quarter too high, and absorption near the edge was often only half the measured."}, "notes": ["Local fields would lower the index and the absorption most for light polarised perpendicular to its chains.", "The onsets share the error of HSE06's gap. In our tests on 150 semiconductors to which it gave 1 to 4 eV, HSE06 missed the measured gap by 0.3 eV on average, and was up to about 1 eV too narrow in ionic ones.", "The remaining notes are on the crystal's structure and ground state.", "The gap in r²SCAN+rVV10 is typically 20 to 30% too narrow, by our tests."], "values": {"refractive_index_at_long_wavelengths": 1.85, "electronic_permittivity": 3.41, "refractive_index_at_589_nm": 1.92, "refractive_index_at_589_nm_by_polarisation": {"along a": 1.62, "along b": 1.99, "perpendicular to the ab plane": 2.12}, "birefringence_at_long_wavelengths": 0.407, "birefringence_at_589_nm": 0.499, "abbe_number": 14, "onset_of_direct_absorption_at_1_per_μm_eV": 3.74, "onset_above_band_gap_eV": 0.05, "onset_of_direct_absorption_at_10_per_μm_eV": 3.81, "direct_absorption_at_589_nm_per_μm": 0, "efficiency_of_an_ideal_solar_cell_0.5_μm_thick_by_direct_absorption_percent": 0.4}, "structure": {"cell": {"a": 11.183, "b": 13.078, "c": 11.037, "beta": 114.1}, "sites": [["N", "8f", 0.0561, 0.2102, 0.3862], ["H", "8f", 0.0601, 0.4403, 0.8718], ["H", "8f", 0.1265, 0.1358, 0.5656], ["H", "8f", 0.1519, 0.4628, 0.5841], ["H", "8f", 0.1423, 0.0387, 0.085], ["H", "8f", 0.1614, 0.2096, 0.0643], ["H", "8f", 0.1919, 0.2942, 0.7007], ["H", "8f", 0.2002, 0.0246, 0.7231], ["Cd", "4e", 0, 0.0645, 0.25], ["C", "8f", 0.0327, 0.4884, 0.3171], ["C", "8f", 0.031, 0.3003, 0.3214], ["C", "8f", 0.064, 0.3948, 0.3896], ["C", "8f", 0.1105, 0.2099, 0.5178], ["C", "8f", 0.1243, 0.3919, 0.5288], ["C", "8f", 0.1462, 0.2993, 0.5936], ["C", "8f", 0.187, 0.1238, 0.9036], ["C", "8f", 0.2106, 0.2111, 0.9977], ["O", "8f", 0.1165, 0.0508, 0.9168], ["O", "8f", 0.1665, 0.0427, 0.1811], ["O", "8f", 0.2363, 0.1259, 0.8203]], "relaxed_in": "r²SCAN+rVV10", "starting_structure": "a measured one from the Crystallography Open Database"}, "ground_state": {"method": "r²SCAN+rVV10", "program": "dft", "energy_above_hull_meV_per_atom": 163, "magnetic_order": "none"}, "notes_on_the_results": {"notes": ["Every transition is moved up by 0.69 eV, which makes the least direct gap 3.74 eV, as in HSE06. The band gap in HSE06 is 3.69 eV, and without phonons nothing is absorbed between the two.", "The transition across r²SCAN+rVV10's least direct gap, at Γ, is allowed: its Kane energy 2|p|²/m is 2.02 eV, as a mean over polarisations. That is summed over the 3 transitions within about 0.03 eV of the lowest.", "Some polarisation reaches 1 per μm at 3.74 eV, and at 4.14 eV all of them do, a spread of 0.40 eV. The first polarisation lies perpendicular to the ab plane and the last at 4° from a, 88° apart.", "Up to 11 eV, the mean ε₂, smoothed by 0.1 eV, has peaks of 5.0 at 4.5 eV, 3.5 at 5.4 eV, 1.9 at 8.3 eV and 1.5 at 9.2 eV.", "The remaining notes are on the crystal's structure and ground state.", "Its volume ends 6% smaller than in the measured structure from which it began. The calculation leaves out thermal and zero-point expansion."]}, "run_times": {"this_property": ["HSE06 single point with band energies (78 atoms, 18 k-points, bands at 5 k-points): 49 s on 32 vCPUs (AMD EPYC).", "r²SCAN+rVV10 single point with independent-particle optics (78 atoms, 30 k-points, 326 bands, k·p interpolation between the k-points): 62 s on 16 vCPUs (AMD EPYC).", "r²SCAN+rVV10 single point with independent-particle optics (78 atoms, 30 k-points, 1 k-point for the optics, 108 empty bands): 45 s on 16 vCPUs (AMD EPYC).", "Together these used 55 vCPU-minutes."]}}